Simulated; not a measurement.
{"formula": "RbSmMo2O8", "space_group": "Pbcn", "property": "point defect", "of": {"defect": "Ni on Mo's site"}, "method": {"name": "r²SCAN supercell at one k-point, searched from several starting structures in PBEsol, corrected for its size, and set against HSE06's band edges", "program": "VASP 6.6.1, with our DFT code for the band edges and the permittivity, and pydefect 0.10.1 for the correction", "known_error": "Twenty-nine levels of Ti to Cu, nearly all in tetrahedral semiconductors, were 0.2 eV from measured ones on average, but both in gaps of over 3.5 eV were 0.8 too high; formation energies were 0.5 eV off for Schottky and Frenkel pairs, nearly all in halides, and a like calculation of neutral oxygen vacancies was 0.8 eV off."}, "notes": ["Only the nearest neighbours are listed, so longer bonds may be left out.", "The remaining notes are on the crystal's structure and ground state.", "Sm is calculated as trivalent, with its 4f electrons held in the core, so their moment and levels are left out. Its PAW file is pslibrary's, regenerated with an added f projector that was set by agreement with VASP.", "Sm's empty 4f level may really lie below the conduction band, and narrow the gap.", "The gap in r²SCAN is usually too narrow, unless a real 4f level lies inside it."], "caution": "Some of these results are doubtful; see the notes after them.", "structure": {"cell": {"a": 5.142, "b": 19.161, "c": 8.147}, "sites": [["Rb", "4c", 0, 0.2282, 0.25], ["Sm", "4c", 0, 0.9945, 0.25], ["Mo", "8d", 0.0208, 0.4011, 0.5134], ["O", "8d", 0.1017, 0.3174, 0.9783], ["O", "8d", 0.2253, 0.4037, 0.3393], ["O", "8d", 0.2473, 0.4641, 0.0019], ["O", "8d", 0.2369, 0.41, 0.6834]], "relaxed_in": "r²SCAN", "starting_structure": "a measured one from the Crystallography Open Database"}, "values": {"stable_charges": null, "transition_levels": null, "formation_energy_with_fermi_level_at_valence_band_top_eV": null, "formation_energy_with_fermi_level_in_mid_gap_eV": null}, "ground_state": {"method": "r²SCAN", "program": "our DFT code", "energy_above_hull_meV_per_atom": 0, "magnetic_order_without_4f_moments": "none"}, "notes_on_the_results": {"notes": ["Charges from +2 to −4 were calculated, in a supercell of 96 atoms whose images lie 9.6 Å apart. There, at one mean-value k-point, away from Γ, VASP relaxed 39 defect structures with PBEsol, and then, with r²SCAN, the best at each charge that the defect held. A relaxation stops, often at its first step in the second functional, once it is predicted to gain under 4 meV more in the first or 8 meV in the second, and that gain is counted. One that runs out of steps may have up to 50 meV left. The size correction (after Kumagai and Oba) uses a static permittivity taken as 6.3 to 10.8 by axis. In our DFT code's perturbation theory with r²SCAN a polar vibration is too near zero in frequency to fix the permittivity, and that vibration is taken as real and very soft.", "The band edges are HSE06's, by our DFT code, 5.1 eV apart. Aligned by the mean electrostatic potential, HSE06's valence-band top lies 0.71 eV below r²SCAN's, and its conduction-band bottom 0.36 eV above r²SCAN's, whose gap is 4.03 eV with the supercell's settings. The 4f electrons of Sm are held in the core, so any band edge, level or trapping that they would bring is left out. Unless it is said below, a deep level stays put while those edges move, so its depth changes by that edge's shift.", "The defect's levels aren't settled, since at a charge of −3 a run didn't finish or didn't settle.", "The study goes on without counting those runs of the defect, so none of the numbers below is settled. As the Fermi level rises through the gap, the defect's charge goes from +2 to +1, then 0, then −2, then −4. (+2/+1) lies 0.19 eV above the valence-band top and 4.91 eV below the conduction-band bottom. (+1/0) lies 1.77 eV above the valence-band top and 3.34 eV below the conduction-band bottom. (0/−2) lies 3.23 eV above the valence-band top and 1.88 eV below the conduction-band bottom. It takes more than one electron at once, but there the charge −1 lies 0.00 eV higher, so near that a negative U isn't shown. (−2/−4) lies 3.89 eV above the valence-band top and 1.21 eV below the conduction-band bottom. It takes more than one electron at once (negative U), and there the charge −3 lies 0.76 eV higher. At a charge of −4 the electron has a wide orbital made of the band's own states, so that electron's energy is counted from the conduction-band bottom, and moves with it from r²SCAN to HSE06.", "At a charge of −4, with four unpaired electrons and 50% of the atoms' spin on one Ni, it has 4 O at 1.75 to 1.95 Å, where Mo had 4 O at 1.72 to 1.84 Å, and one O atom has moved 0.8 Å off its site. At a charge of −2, with four unpaired electrons and 54% of the atoms' spin on one Ni, it has 4 O at 1.71 to 1.92 Å, where Mo had 4 O at 1.72 to 1.84 Å, and one O atom has moved 0.7 Å off its site. At a charge of 0, with two unpaired electrons and 95% of the atoms' spin on one Ni and two O, it has 5 O at 1.81 to 2.01 Å, where Mo had 4 O at 1.72 to 1.84 Å (of which 1 O is now 2.83 Å away), and lies 1.0 Å off the site, and one O atom has moved 1.5 Å off its site, and two O have formed a bond of 1.31 Å. At a charge of +1, with three unpaired electrons and 82% of the atoms' spin on one Ni and two O, it has 5 O at 1.74 to 2.08 Å, where Mo had 4 O at 1.72 to 1.84 Å (of which 1 O is now 2.94 Å away), and lies 1.1 Å off the site, and one O atom has moved 1.5 Å off its site, and two O have formed a bond of 1.26 Å. At a charge of +2, it has 5 O at 1.77 to 1.89 Å, where Mo had 4 O at 1.72 to 1.84 Å (of which 1 O is now 2.67 Å away), and lies 1.0 Å off the site, and one O atom has moved 1.5 Å towards the defect's site, and two O have formed a bond of 1.28 Å.", "Formation energy, not settled: 3.72 eV with the Fermi level in mid-gap (1.76 eV at the valence-band top and −2.47 eV at the conduction-band bottom), under the conditions of growth that favour the defect most, with chemical potentials, counted from the elements at 0 K, of −1.23 eV for Ni and −6.04 eV for Mo, in equilibrium with O₂ gas at 1000 K and 1 bar, solid Rb₂MoO₄ from the Materials Project, solid NiO from the Materials Project and solid Sm₂MoO₆ from the Materials Project. Where the energy is below zero, the defect would form until it had moved the Fermi level.", "At a charge of −2 the defect can capture a hole from the valence-band top, which frees 3.22 eV. Its luminescence isn't settled, since its levels aren't, so these numbers are only for information. The atoms then rearrange, by 14.1 amu^½ Å in mass-weighted distance, and give 1.47 eV to phonons, so the emission peaks at 1.76 eV. Of that relaxation, 0.29 eV is the correction for the cell's size, mostly for the ions' polarisation beyond it. The motion and its forces are only those within the cell. An atom moves by 1.5 Å or more, so that distance is too long if a like site lies nearer. By the forces that set off that motion, the phonons' mean energy is 40 meV, and so the Huang–Rhys factor is 37. That makes the band 0.57 eV wide at half its height in the cold, and 0.71 eV at 300 K. The two states' parabolas cross 0.53 eV up, which is the classical barrier to capture without light. Any error in HSE06's gap passes into these energies. This capture is at the level (−1/−2), 3.22 eV above the valence-band top and 1.88 eV below the conduction-band bottom. That isn't among the levels above, since the state at a charge of −1 misses being stable by 0.00 eV where it comes nearest. In that state, with three unpaired electrons and 64% of the atoms' spin on one Ni, it has 4 O at 1.80 to 2.16 Å, where Mo had 4 O at 1.72 to 1.84 Å (of which 1 O is now 2.76 Å away), and lies 0.7 Å off the site, and one O atom has moved 1.6 Å off its site, and two O have formed a bond of 1.43 Å.", "At a charge of −2, −3 and −4 at least one starting structure didn't settle, or rearranged the whole cell, and is left out. Where Ni has a partly filled d or f shell, its levels are less sure, since r²SCAN misplaces such a shell. That near the valence-band top, and at so high a charge, (+2/+1) may not lie in the gap at all, given the error of the correction for the cell's size.", "The remaining notes are on the crystal's structure and ground state.", "Learned potentials relaxed some other structures of this formula and put them higher, and DFT didn't calculate them, so one may still be lower."]}, "run_times": {"this_property": ["Our DFT code, r²SCAN single point (48 atoms, 12 k-points): 25 s on 4 vCPUs (Intel Xeon).", "Our DFT code, HSE06 single point with band energies (48 atoms, 8 k-points, bands at 1 k-point): 2.6 min on 32 vCPUs (Intel Xeon).", "Our DFT code, r²SCAN single point with band energies (48 atoms, 24 k-points, bands at 4 k-points): 14 s on 16 vCPUs (AMD EPYC).", "Our DFT code, r²SCAN DFPT Γ-point phonons, permittivity and Born charges with their ground state (48 atoms, 12 k-points): 37 min on 16 vCPUs (Intel Xeon).", "pydefect, finite-size charge corrections, 43 runs: 2 to 4 s each on 4 vCPUs, summing to 2.1 min.", "Its runs, timed or not, include those on the perfect crystal, and any on an element, but not those behind its hull of competing phases."]}}